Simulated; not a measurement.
{"formula": "Ba6Au2Ga", "space_group": "Fmmm", "property": "one free layer's structure and bands, and the energy to peel it off the crystal", "method": {"name": "r²SCAN+rVV10", "program": "dft", "known_error": "Layers with moments or a Hubbard U are all but untested against measurement, and in our tests of r²SCAN+rVV10 on others its exfoliation energies lay within the wide scatter of measurements for three crystals and 35% under the one measurement for a fourth, and of gapless layers only graphene has been compared, whose work function it put 0.3 eV too low."}, "notes": ["The layer's values leave out spin–orbit coupling.", "r²SCAN can give a metal moments that the real one lacks, so the layer's may be false, and so may the bands that it has with them.", "The layer was relaxed with about 14 Å of vacuum between its images, keeping its symmetry, and wasn't tested for distortions or unstable vibrations. Its cell is converged to about 0.3% by its stress, with any steps made between relaxations in fixed cells.", "The space group and the ground state are the bulk crystal's, as are the sizes of the errors in the later notes, though their warnings about the method hold for the layer too."], "caution": "Some of these results are doubtful; see the notes after them.", "values": {"exfoliation_energy_meV_per_Å2": 43.5, "exfoliation_energy_meV_per_atom": 238, "layer_band_gap_eV": 0.0, "layer_states_at_fermi_level_per_eV_per_atom": 0.94, "layer_work_function_eV": 2.88, "layer_magnetic_order": "ferromagnetic", "layer_net_moment_μB_per_formula_unit": 0.99, "layer_thickness_between_outermost_nuclei_Å": 3.79, "layer_strain_when_freed_percent": {"least": -1.3, "greatest": -0.6}, "layer_spacing_in_the_crystal_Å": 7.6, "shortest_contact_between_layers_Å": 4.75}, "structure": {"free_layer": {"layer_group_in_its_standard_setting": "cmmm", "cell": {"a": 5.665, "b": 8.975, "gamma": 108.4}, "columns": ["element", "x", "y", "height_Å"], "atoms": [["Ba", 0.0, 0.0, -1.896], ["Ba", 0.3324, 0.6648, -1.859], ["Ba", 0.6676, 0.3352, -1.859], ["Ba", 0.3324, 0.6648, 1.859], ["Ba", 0.6676, 0.3352, 1.859], ["Ba", 0.0, 0.0, 1.896], ["Au", 0.1631, 0.3262, 0.0], ["Au", 0.8369, 0.6738, 0.0], ["Ga", 0.5, 0.0, 0.0]], "relaxed_in": "r²SCAN+rVV10"}, "bulk_crystal": {"cell": {"a": 5.742, "b": 15.192, "c": 17.132}, "sites": [["Ba", "8h", 0, 0.3747, 0], ["Ba", "16m", 0, 0.1218, 0.1685], ["Au", "8i", 0, 0, 0.3376], ["Ga", "4a", 0, 0, 0]], "relaxed_in": "r²SCAN+rVV10", "starting_structure": "a calculated one from the Alexandria database"}}, "ground_state": {"method": "r²SCAN+rVV10", "program": "dft", "energy_above_hull_meV_per_atom": 3, "magnetic_order": "ferromagnetic", "kind_of_order_is_decided_in_this_method": false}, "notes_on_the_results": {"notes": ["Those differ slightly, which adds to the error of any difference between the runs, and can by itself fail a check.", "The crystal's own moments died in the free layer, whose moments come from a start with parallel spins.", "The shortest contact between the crystal's layers is Ba–Ba, which may be partly a chemical bond, unlike those in the van der Waals crystals of our tests.", "The remaining notes are on the crystal's structure and ground state.", "The magnetic order is undecided, since the lowest states are too close to rank with confidence. DFT often gives a metal weak moments that the real one lacks, so this one's may not be real."]}, "run_times": {"this_property": ["r²SCAN+rVV10 single point, 5 runs (9 atoms, 540 k-points, spin-polarised): 4.6 to 6.1 min each on 16 vCPUs (AMD EPYC), summing to 27 min.", "r²SCAN+rVV10 single point, 5 runs (9 atoms, spin-polarised, cell with vacuum): from 2.7 min to 8.8 min (both of those: 60 k-points) on 16 vCPUs (AMD EPYC), summing to 27 min.", "r²SCAN+rVV10 relaxation in a fixed cell, 6 runs (9 atoms, 60 k-points, spin-polarised, cell with vacuum, 3 steps): 4.4 to 11 min each on 16 vCPUs (AMD EPYC), summing to 43 min.", "r²SCAN+rVV10 relaxation in a fixed cell, 4 runs (9 atoms, 60 k-points, spin-polarised, cell with vacuum): from 4.9 min to 6.5 min (both of those: 3 steps) on 32 vCPUs (AMD EPYC), summing to 23 min.", "r²SCAN+rVV10 single point with band energies, 2 runs (9 atoms, 100 k-points, bands at 82 k-points, spin-polarised, cell with vacuum): 3.1 to 3.4 min each on 16 vCPUs (AMD EPYC).", "Together these used 40 vCPU-hours."]}}